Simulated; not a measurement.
{"formula": "Ge", "space_group": "Fd-3m", "property": "a dopant's or impurity's charge states, levels and formation energy", "of": {"defect": "Au on Ge's site"}, "series": ["Guests on Ge's site in Ge (Fd-3m)", "Au on Ge's site in different crystals"], "results": {"r²SCAN": {"method": {"name": "r²SCAN supercell at one k-point, searched from several starting structures in PBEsol, corrected for its size, and set against HSE06's band edges, with the energies of the states that are stable or nearly so from a larger supercell of 128 atoms at four k-points", "program": "VASP 6.6.1 for the supercells and the alignment of the band edges, and our DFT code for the host's permittivities, gap in HSE06 and competing phases, with our own scripts for the search, the relaxations and the size correction", "known_error": "As it's run here, against 33 measured levels of 4d and 5d metals on a site (21 in Si or Ge), this method was 0.18 eV off on average, or 14% of the gap (35% at worst), and mostly too high, where guessing mid-gap is 26% off. Any that it didn't find in the gap (5) count as at its edge. That passed our mark. For impurities of all sorts it missed our pass mark in Ge, since it lacked over a fifth of the levels and it often mistook the change from one guest to another: 29 levels were 24% of the gap off on average, and mostly too high. The tests of the method as it's run here weren't blind: the calculation, and our rules for which values count, were refined after results on those cases had been seen, though nothing was fitted to them. Formation energies were checked only for 8 interstitial 3d metals in Si, and were 0.43 eV (16%) from measured ones on average, and mostly too low.", "formation_energies": "They are VASP's, all raised by 0.01 eV, which is our DFT code's difference from it on single points at a charge of −1, each with its own elements. That is because VASP's PAW files here are lighter."}, "values": {"host_band_gap_in_HSE06_eV": 0.76, "stable_charges": [1, 0, -1], "further_charges_may_be_stable": true, "transition_levels": [{"charges": "+1/0", "above_valence_band_eV": 0.09, "below_conduction_band_eV": 0.67}, {"charges": "0/-1", "above_valence_band_eV": 0.35, "below_conduction_band_eV": 0.41}], "formation_energy_with_fermi_level_at_valence_band_top_eV": {"+1": 1.17, "0": 1.26, "-1": 1.62}, "formation_energy_with_fermi_level_in_mid_gap_eV": 1.24, "growth_for_these_energies": {"favours_the_defect": "most", "chemical_potentials_from_elements_at_0_K_eV": {"Au": 0.0, "Ge": 0.0}, "in_equilibrium_with": ["elemental Au"]}, "unpaired_electrons": {"+1": 0, "0": 1, "-1": 0}, "capture_of_a_carrier": {"check_of_the_relaxation_energy": {"method": "r²SCAN in VASP, on its own structures, corrected for each cell's size", "in_the_first_supercell_at_one_k_point_eV": 0.17, "in_128_atoms_with_four_k_points_eV": 0.08, "note": "With those four the defect's level is a partly filled band, which can hide a real Jahn–Teller distortion, so that cell's value may itself be too low."}, "doubt": "In r²SCAN a larger supercell with four k-points makes the relaxation energy 53% lower. With those four the defect's level is a partly filled band, which can hide a real Jahn–Teller distortion, so that cell's value may itself be too low. Neither cell's value is known to be right. This capture's own is the first cell's, so it and the distance, Huang–Rhys factor, barrier and emission that go with it can't be trusted. The zero-phonon line doesn't depend on it.", "charge_before": 0, "captures": "electron", "zero_phonon_line_eV": 0.4, "relaxation_energy_eV": 0.17, "mean_phonon_energy_meV": 22, "huang_rhys_factor": null, "classical_barrier_to_nonradiative_capture_eV": null, "emission_peak_if_radiative_eV": null, "emission_width_at_300_K_eV": null}}, "bader_charges": {"method": "Bader's partition of r²SCAN's density in our DFT code, on VASP's structures and spins, in units of e. They are usually much smaller than formal charges.", "by_the_cell's_charge": {"+1": {"guest": -0.58, "atom_that_it_replaces": 0.0, "nearest_neighbours": [{"element": "Ge", "count": 4, "mean_charge": 0.16, "in_the_perfect_crystal": 0.0}]}, "0": {"guest": -0.65, "atom_that_it_replaces": 0.0, "nearest_neighbours": [{"element": "Ge", "count": 4, "mean_charge": 0.15, "in_the_perfect_crystal": 0.0}]}, "−1": {"guest": -0.73, "atom_that_it_replaces": 0.0, "nearest_neighbours": [{"element": "Ge", "count": 4, "mean_charge": 0.16, "in_the_perfect_crystal": 0.0}]}}}, "second_code": {"method": "Our DFT code repeated the stable states in r²SCAN as single points on VASP's structures and spins, with its own PAW files and its own energies of the elements. It then searched each for a lower electronic state, with the spin free and the atoms held. The structures, the band edges, any change in a larger supercell and any hydrogen-like estimate are taken from the first calculation, so those aren't checked.", "levels_above_valence_band": {"(+1/0)": {"VASP_eV": 0.09, "dft_eV": 0.09, "difference_as_percent_of_the_gap": 0.0}, "(0/−1)": {"VASP_eV": 0.35, "dft_eV": 0.35, "difference_as_percent_of_the_gap": -0.5}}, "formation_energy_from_the_elements_in_mid_gap": {"VASP_eV": 1.23, "dft_eV": 1.24, "difference_as_percent": 1.2}, "search_by_charge": {"+1": "It found no state more than 0.05 eV lower.", "0": "It found no state more than 0.05 eV lower.", "−1": "It found no state more than 0.05 eV lower."}}}, "HSE06": {"method": {"name": "HSE06 supercell at one k-point, with the atoms relaxed from where r²SCAN left them after a search in PBEsol, and corrected for its size, with r²SCAN's changes of energy in a larger supercell of 128 atoms at four k-points", "program": "Our DFT code, after the semilocal runs in VASP 6.6.1, with our own scripts for the search, the relaxations and the size correction", "known_error": "As it's run here, against 33 measured levels of 4d and 5d metals on a site (21 in Si or Ge), this method was 0.12 eV off on average, or 10% of the gap (32% at worst), and mostly too high, where guessing mid-gap is 26% off. Any that it didn't find in the gap (6) count as at its edge. That passed our mark. For impurities of all sorts it missed our pass mark in Ge, since it lacked over a fifth of the levels and it often mistook the change from one guest to another: 30 levels were 24% of the gap off on average, and mostly too high. The tests of the method as it's run here weren't blind: the calculation, and our rules for which values count, were refined after results on those cases had been seen, though nothing was fitted to them."}, "values": {"host_band_gap_eV": 0.76, "stable_charges": [1, 0, -1], "further_charges_may_be_stable": true, "transition_levels": [{"charges": "+1/0", "above_valence_band_eV": 0.08, "below_conduction_band_eV": 0.68}, {"charges": "0/-1", "above_valence_band_eV": 0.32, "below_conduction_band_eV": 0.43}], "capture_of_a_carrier": {"check_of_the_relaxation_energy": {"method": "r²SCAN in VASP, on its own structures, corrected for each cell's size", "in_the_first_supercell_at_one_k_point_eV": 0.17, "in_128_atoms_with_four_k_points_eV": 0.08, "note": "With those four the defect's level is a partly filled band, which can hide a real Jahn–Teller distortion, so that cell's value may itself be too low."}, "doubt": "In r²SCAN a larger supercell with four k-points makes the relaxation energy 53% lower. With those four the defect's level is a partly filled band, which can hide a real Jahn–Teller distortion, so that cell's value may itself be too low. Neither cell's value is known to be right. This capture's own is the first cell's, so it and the distance, Huang–Rhys factor, barrier and emission that go with it can't be trusted. The zero-phonon line doesn't depend on it.", "charge_before": 0, "captures": "electron", "zero_phonon_line_eV": 0.43, "relaxation_energy_eV": 0.18, "mean_phonon_energy_meV": 22, "huang_rhys_factor": null, "classical_barrier_to_nonradiative_capture_eV": null, "emission_peak_if_radiative_eV": null, "emission_width_at_300_K_eV": null}}}, "DD-RSH-CAM": {"method": {"name": "DD-RSH-CAM supercell at one k-point, with the atoms relaxed from where r²SCAN left them after a search in PBEsol, and corrected for its size, with r²SCAN's changes of energy in a larger supercell of 128 atoms at four k-points", "program": "Our DFT code, after the semilocal runs in VASP 6.6.1, with our own scripts for the search, the relaxations and the size correction", "known_error": "As it's run here, against 31 measured levels of 4d and 5d metals on a site (21 in Si or Ge), this method was 0.17 eV off on average, or 13% of the gap (32% at worst), and mostly too high, where guessing mid-gap is 25% off. Any that it didn't find in the gap (6) count as at its edge. That passed our mark. It gave no value for 2 more. For impurities of all sorts it missed our pass mark in Ge, since it lacked over a fifth of the levels and it often mistook the change from one guest to another: 30 levels were 23% of the gap off on average, and mostly too high. The tests of the method as it's run here weren't blind: the calculation, and our rules for which values count, were refined after results on those cases had been seen, though nothing was fitted to them."}, "values": {"host_band_gap_eV": 0.71, "stable_charges": [1, 0, -1], "further_charges_may_be_stable": true, "transition_levels": [{"charges": "+1/0", "above_valence_band_eV": 0.08, "below_conduction_band_eV": 0.63}, {"charges": "0/-1", "above_valence_band_eV": 0.32, "below_conduction_band_eV": 0.39}], "capture_of_a_carrier": {"check_of_the_relaxation_energy": {"method": "r²SCAN in VASP, on its own structures, corrected for each cell's size", "in_the_first_supercell_at_one_k_point_eV": 0.17, "in_128_atoms_with_four_k_points_eV": 0.08, "note": "With those four the defect's level is a partly filled band, which can hide a real Jahn–Teller distortion, so that cell's value may itself be too low."}, "doubt": "In r²SCAN a larger supercell with four k-points makes the relaxation energy 53% lower. With those four the defect's level is a partly filled band, which can hide a real Jahn–Teller distortion, so that cell's value may itself be too low. Neither cell's value is known to be right. This capture's own is the first cell's, so it and the distance, Huang–Rhys factor, barrier and emission that go with it can't be trusted. The zero-phonon line doesn't depend on it.", "charge_before": 0, "captures": "electron", "zero_phonon_line_eV": 0.39, "relaxation_energy_eV": 0.17, "mean_phonon_energy_meV": 22, "huang_rhys_factor": null, "classical_barrier_to_nonradiative_capture_eV": null, "emission_peak_if_radiative_eV": null, "emission_width_at_300_K_eV": null}}}}, "formation_energy_from_the_elements_in_mid_gap": {"about": "The guest comes from its element at 0 K, and any atom that it replaces returns to its own, so no compound limits their chemical potentials. The Fermi level is in the middle of HSE06's gap, and each method has its own lowest charge there. The elements have r²SCAN's structures and magnetic orders in each method, but for weak moments and moves worth under 0.05 eV, and any change that r²SCAN found in a larger supercell is added in each. Unless it's noted otherwise, the r²SCAN and rev-vdW-DF2 values are VASP's, shifted by our DFT code's difference from it on single points in r²SCAN. The HSE06 value comes from the same code and supercells as its levels, with no dispersion forces. The rev-vdW-DF2 value comes from single points in VASP on r²SCAN's structures and spins, at each charge within 0.5 eV of the lowest in r²SCAN. HSE06's and rev-vdW-DF2's formation energies haven't been checked against measurements.", "r²SCAN": {"program": "VASP, shifted towards our DFT code", "charge": -1, "energy_eV": 1.24}, "HSE06": {"program": "our DFT code", "charge": -1, "energy_eV": 1.51, "by_charge_with_fermi_level_at_valence_band_top_eV": {"+1": 1.48, "0": 1.56, "−1": 1.89}}, "rev-vdW-DF2": {"program": "VASP, shifted towards our DFT code", "charge": -1, "energy_eV": 1.04}, "agreement": {"on_the_sign": "they agree", "spread_eV": 0.47, "spread_as_percent_of_the_mean_size": 37}}, "explaining_quantities": {"about": "These are for the first supercell, and the charges that came out stable, except those whose energy is only an estimate. Each functional relaxes from the last one's structure, and stops once it's predicted to gain under 8 meV more (16 in r²SCAN, after its first step), so distances may be a few hundredths of an Å off its own minimum, or still the last one's. One k-point can split bonds that should be equal, by as much as 6% for a soft centre in a narrow gap, and so a splitting of that size doesn't show a real distortion. A guest's move off its site may be false too. Orbitals are Kohn–Sham ones at the supercell's one k-point, which misses the band edges, and count from that functional's own valence-band top with no correction for the cell's charge, so they aren't transition levels. The nearest atoms needn't all be bonded.", "host_band_edges_on_r²SCAN's_structure_with_the_mean_potentials_aligned": {"r²SCAN": {"valence_band_top_eV": 0.0, "conduction_band_bottom_eV": 0.39}, "HSE06": {"valence_band_top_eV": -0.14, "conduction_band_bottom_eV": 0.62}}, "host_static_permittivity_in_r²SCAN_principal_values": [17.6, 17.6, 17.6], "r²SCAN": {"moments_and_shares": "within VASP's atomic spheres", "nearest_atoms_of_the_replaced_atom_Å": {"Ge": [2.45, 2.45, 2.46, 2.46]}, "by_charge": {"+1": {"nearest_atoms_Å": {"Ge": [2.44, 2.44, 2.54, 2.55]}, "guest_off_its_site_Å": 0.13, "largest_move_of_a_host_atom_Å": 0.22, "the_cell's_moment_μB": 0, "highest_filled_orbital": {"eV": -0.55, "percent_on_the_guest": 7}, "lowest_empty_orbital": {"eV": 0.1, "percent_on_the_guest": 20}}, "0": {"nearest_atoms_Å": {"Ge": [2.42, 2.43, 2.5, 2.51]}, "guest_off_its_site_Å": 0.11, "largest_move_of_a_host_atom_Å": 0.12, "the_cell's_moment_μB": 1, "moment_on_the_guest_μB": 0.13, "highest_filled_orbital": {"eV": -0.08, "percent_on_the_guest": 20}, "lowest_empty_orbital": {"eV": 0.16, "percent_on_the_guest": 21}}, "-1": {"no_atom_moved_in_this_functional": true, "nearest_atoms_Å": {"Ge": [2.39, 2.39, 2.44, 2.44]}, "guest_off_its_site_Å": 0.03, "largest_move_of_a_host_atom_Å": 0.14, "the_cell's_moment_μB": 0, "highest_filled_orbital": {"eV": -0.08, "percent_on_the_guest": 20}, "lowest_empty_orbital": {"eV": 0.59, "percent_on_the_guest": 18}}}}, "HSE06": {"moments_and_shares": "Hirshfeld's and Voronoi's, in our DFT code", "nearest_atoms_of_the_replaced_atom_Å": {"Ge": [2.45, 2.45, 2.46, 2.46]}, "by_charge": {"+1": {"nearest_atoms_Å": {"Ge": [2.44, 2.45, 2.57, 2.58]}, "guest_off_its_site_Å": 0.14, "largest_move_of_a_host_atom_Å": 0.23, "the_cell's_moment_μB": 0, "highest_filled_orbital": {"eV": -0.59, "percent_on_the_guest": 5}, "lowest_empty_orbital": {"eV": 0.4, "percent_on_the_guest": 18}}, "0": {"nearest_atoms_Å": {"Ge": [2.43, 2.44, 2.52, 2.52]}, "guest_off_its_site_Å": 0.11, "largest_move_of_a_host_atom_Å": 0.12, "the_cell's_moment_μB": 1, "moment_on_the_guest_μB": 0.21, "highest_filled_orbital": {"eV": -0.13, "percent_on_the_guest": 16}, "lowest_empty_orbital": {"eV": 0.45, "percent_on_the_guest": 18}}, "-1": {"nearest_atoms_Å": {"Ge": [2.42, 2.42, 2.47, 2.47]}, "guest_off_its_site_Å": 0.04, "largest_move_of_a_host_atom_Å": 0.16, "the_cell's_moment_μB": 0, "highest_filled_orbital": {"eV": -0.1, "percent_on_the_guest": 16}, "lowest_empty_orbital": {"eV": 0.92, "percent_on_the_guest": 16}}}}, "DD-RSH-CAM": {"moments_and_shares": "Hirshfeld's and Voronoi's, in our DFT code", "nearest_atoms_of_the_replaced_atom_Å": {"Ge": [2.45, 2.45, 2.46, 2.46]}, "by_charge": {"+1": {"nearest_atoms_Å": {"Ge": [2.44, 2.46, 2.57, 2.57]}, "guest_off_its_site_Å": 0.14, "largest_move_of_a_host_atom_Å": 0.23, "the_cell's_moment_μB": 0, "highest_filled_orbital": {"eV": -0.56, "percent_on_the_guest": 5}, "lowest_empty_orbital": {"eV": 0.35, "percent_on_the_guest": 16}}, "0": {"nearest_atoms_Å": {"Ge": [2.43, 2.44, 2.52, 2.52]}, "guest_off_its_site_Å": 0.1, "largest_move_of_a_host_atom_Å": 0.12, "the_cell's_moment_μB": 1, "moment_on_the_guest_μB": 0.2, "highest_filled_orbital": {"eV": -0.09, "percent_on_the_guest": 16}, "lowest_empty_orbital": {"eV": 0.39, "percent_on_the_guest": 16}}, "-1": {"nearest_atoms_Å": {"Ge": [2.42, 2.42, 2.46, 2.46]}, "guest_off_its_site_Å": 0.03, "largest_move_of_a_host_atom_Å": 0.15, "the_cell's_moment_μB": 0, "highest_filled_orbital": {"eV": -0.06, "percent_on_the_guest": 16}, "lowest_empty_orbital": {"eV": 0.87, "percent_on_the_guest": 15}}}}}, "structure": {"host": {"relaxed_in": "r²SCAN", "relaxed_by": "our DFT code", "origin_choice": 2, "cell": {"a": 5.676}, "sites": [["Ge", "8a", 0.125, 0.125, 0.125]], "starting_structure": "a measured one from the Crystallography Open Database"}, "defect_in_r²SCAN": {"supercell_vectors_Å": [[8.515, -8.515, 0.0], [8.515, 0.0, 8.515], [0.0, -8.515, 8.515]], "the_16_nearest_atoms_from_the_guest_by_charge_Å": {"+1": [["Ge", 1.52, 1.5, -1.16], ["Ge", -1.54, -1.52, -1.14], ["Ge", -1.46, 1.44, 1.51], ["Ge", 1.45, -1.46, 1.51], ["Ge", -0.02, -2.83, -2.67], ["Ge", 0.04, 2.84, -2.67], ["Ge", -2.84, -0.03, -2.67], ["Ge", 2.85, 0.04, -2.67], ["Ge", -2.86, 2.86, 0.04], ["Ge", 2.86, -2.86, 0.04], ["Ge", 0.01, 2.83, 2.91], ["Ge", 2.84, 0.01, 2.91], ["Ge", -0.01, -2.84, 2.92], ["Ge", -2.85, -0.01, 2.92], ["Ge", 2.91, 2.91, 0.16], ["Ge", -2.93, -2.93, 0.17]], "0": [["Ge", 1.47, 1.46, -1.24], ["Ge", -1.49, -1.47, -1.23], ["Ge", -1.42, 1.38, 1.53], ["Ge", 1.4, -1.41, 1.53], ["Ge", 0.05, 2.84, -2.72], ["Ge", -0.04, -2.84, -2.72], ["Ge", 2.84, 0.05, -2.72], ["Ge", -2.85, -0.04, -2.72], ["Ge", -2.83, 2.82, 0.05], ["Ge", 2.82, -2.82, 0.05], ["Ge", 0.0, 2.83, 2.92], ["Ge", 2.87, 2.87, 0.1], ["Ge", 2.83, 0.0, 2.92], ["Ge", -0.01, -2.84, 2.92], ["Ge", -2.85, -0.01, 2.92], ["Ge", -2.89, -2.89, 0.1]], "-1": [["Ge", -1.4, -1.38, -1.36], ["Ge", 1.4, 1.38, -1.36], ["Ge", -1.35, 1.34, 1.53], ["Ge", 1.36, -1.33, 1.53], ["Ge", -2.77, 2.78, 0.03], ["Ge", 2.78, -2.77, 0.03], ["Ge", -2.82, -2.82, -0.03], ["Ge", 0.06, 2.83, -2.81], ["Ge", -0.05, -2.83, -2.82], ["Ge", 2.83, 2.82, -0.03], ["Ge", 2.84, 0.05, -2.82], ["Ge", -2.84, -0.05, -2.83], ["Ge", 0.01, -2.83, 2.87], ["Ge", 0.01, 2.84, 2.88], ["Ge", -2.84, 0.0, 2.88], ["Ge", 2.86, 0.01, 2.89]]}}}, "notes": {"on all the methods": ["Charges from +1 to −3 were calculated, in a supercell of 54 atoms whose images lie 12.0 Å apart. There, at one mean-value k-point, away from Γ, VASP relaxed 41 defect structures with PBEsol, and then, with r²SCAN, the best at each charge that the defect held. A relaxation stops, often at its first step in the second functional, once it is predicted to gain under 4 meV more in the first or 8 meV in the second (16 after its first step), and that gain is counted. One that runs out of steps may have up to 50 meV left. The size correction (after Kumagai and Oba) uses a static permittivity of 17.6. Across a direct gap of only 0.35 eV that permittivity may be too large, and so the correction too small. Of the structures in PBEsol, 24 began from random distortions, at charges of +1, 0, −1 and −2. Where PBEsol left other forms near the best there, the lowest few were relaxed in r²SCAN too. That stage found no clearly lower state that is counted.", "Only the nearest neighbours are listed, so longer bonds may be left out.", "Every value leaves out spin–orbit coupling, which in r²SCAN narrows the host's gap by 0.09 eV (26%). It is strong in the 5d shell of Au, so any level or spin that involves that shell is less sure.", "The host was relaxed with its symmetry kept. On a coarser k-mesh that both codes took, VASP's gap with the supercell's PAW files differs from our DFT code's in HSE06 by −0.033 eV (−4.3%), and in DD-RSH-CAM by −0.028 eV (−4.0%).", "DD-RSH-CAM's share of exact exchange comes from the electronic permittivity in r²SCAN, and wasn't made self-consistent. Fitted to the screening in the random-phase approximation on r²SCAN's bands, its inverse range is 1.20 Å⁻¹.", "On r²SCAN's lattice Ge's conduction-band bottom lies at Γ in r²SCAN, and in HSE06 the valleys at Γ and L are level to within 0.01 eV. A shallow donor's estimate takes the mass at Γ, which is much lighter, so it is too shallow.", "The search can still miss a lower structure. In 91 settled defects of a random sample, twelve further random starting structures at each charge that they held lowered the least energy at some Fermi level by over 0.1 eV in 11, in r²SCAN's first supercell. The median of those falls was 0.4 eV (17% of the gap), and the largest 1.9 eV. Counting unstable charges too, 27 of 424 states fell by over 0.1 eV. This record's values include no such further random structures.", "To scale any error here, 0.1 eV is 13% of this crystal's gap in HSE06. The tests and other runs of ours that the methods' notes cite mostly used earlier builds of the programs."], "on r²SCAN": ["Aligned by the mean electrostatic potential, HSE06's valence-band top lies 0.14 eV below r²SCAN's, and its conduction-band bottom 0.23 eV above r²SCAN's, whose gap is 0.39 eV with the supercell's settings. Unless it is said below, a deep level stays put while those edges move, so its depth changes by that edge's shift.", "With r²SCAN, VASP also relaxed the states that are stable or nearly so in a larger supercell, of 128 atoms whose images lie 16.1 Å apart, and corrected them likewise. That changed their energies by +0.18 eV at +1, +0.22 eV at 0 and +0.32 eV at −1. In that cell they and the perfect crystal were last relaxed with four k-points in place of one, which by itself changed their energies by up to 0.11 eV. The results include those changes, while the structures and the relaxation that follows a capture are the first cell's. Any other charge takes the change of the nearest one that was repeated. Counting from the valence-band top, the first cell alone gave (+1/0) at 0.06 eV; (0/−1) at 0.25 eV. A still larger cell might move the formation energy by up to as much again, either way.", "At a charge of −1, it has 4 Ge at 2.39 to 2.44 Å, where Ge had 4 Ge at 2.46 Å. At a charge of 0, with one unpaired electron and 51% of the atoms' spin on one Au and three Ge, it has 4 Ge at 2.42 to 2.51 Å, where Ge had 4 Ge at 2.46 Å. At a charge of +1, it has 4 Ge at 2.44 to 2.55 Å, where Ge had 4 Ge at 2.46 Å.", "At a charge of 0 the defect can capture an electron from the conduction-band bottom, which frees 0.40 eV. The atoms then move, by 3.2 amu^½ Å in mass-weighted distance, and give 0.17 eV to phonons. By the forces that set off that motion, the phonons' mean energy is 22 meV. Any error in HSE06's gap passes into these energies. This isn't the light of a transition within Au's own d or f shells, which wasn't calculated. In our tests of an earlier version of this method in GaN, emission peaks were 0.15 to 0.9 eV too low, or 4 to 26% of its gap. In r²SCAN a larger supercell with four k-points makes the relaxation energy 53% lower. With those four the defect's level is a partly filled band, which can hide a real Jahn–Teller distortion, so that cell's value may itself be too low. Neither cell's value is known to be right. This capture's own is the first cell's, so it and the distance, Huang–Rhys factor, barrier and emission that go with it can't be trusted. The zero-phonon line doesn't depend on it.", "Where Au has a partly filled d or f shell, its levels are less sure, since r²SCAN misplaces such a shell.", "These numbers aren't settled, and are only for information. With the Fermi level at the valence-band top, the formation energy came out at 4.17 eV at a charge of −3.", "At a charge of −2, where it isn't stable, the last carriers may be the band's own, which only so small a cell holds near the defect. The level (+1/0) lies inside r²SCAN's own valence band, and would leave the gap if it moved with that edge to HSE06's. The level (+1/0) lies so near the valence-band top that the charge +1 may not be stable.", "The chemical potentials rest on energies at 0 K in r²SCAN, by our DFT code, of the elements, the host and any competing phases, each relaxed within its symmetry and searched for lower magnetic states in small cells. Those phases were picked from lists of known and predicted crystals by earlier calculations and learned potentials' estimates, so one may have been missed. Unmeasured cells that seem to be only the host with a little of the guest weren't counted."], "on HSE06": ["Our DFT code then relaxed the perfect cell and five of the defect's structures in HSE06, on the same lattice. The perfect cell's atoms hardly moved. The valence-band top is the perfect cell's highest level, moved by HSE06's step from its k-point to the true top, and the gap of 0.8 eV is HSE06's by our DFT code.", "At each structure's end our DFT code searched for a lower electronic state, with the net spin free. The atoms were held in that search, so it can miss a state that is lower only once they have moved. For the states that count it found none more than 0.03 eV lower.", "With r²SCAN, VASP also relaxed the states that are stable or nearly so in a larger supercell, of 128 atoms whose images lie 16.1 Å apart, and corrected them likewise. That changed their energies by +0.18 eV at +1, +0.22 eV at 0 and +0.32 eV at −1. In that cell they and the perfect crystal were last relaxed with four k-points in place of one, which by itself changed their energies by up to 0.11 eV. HSE06 wasn't run in that cell, and its energies at those charges are given the same changes. Any other charge takes the change of the nearest one that was repeated.", "As the Fermi level rises through the gap, the defect's charge goes from +1 to 0, then −1. (+1/0) lies 0.08 eV above the valence-band top and 0.68 eV below the conduction-band bottom. (0/−1) lies 0.32 eV above the valence-band top and 0.43 eV below the conduction-band bottom.", "Counting from the valence-band top, the study from r²SCAN's energies, in the same gap, has (+1/0) at 0.09 eV; (0/−1) at 0.35 eV.", "At a charge of −1, it has 4 Ge at 2.42 to 2.47 Å, where Ge had 4 Ge at 2.46 Å. At a charge of 0, with one unpaired electron and 52% of the atoms' spin on one Au and three Ge, it has 4 Ge at 2.43 to 2.52 Å, where Ge had 4 Ge at 2.46 Å. At a charge of +1, it has 4 Ge at 2.44 to 2.58 Å, where Ge had 4 Ge at 2.46 Å.", "The defect's own relaxation in HSE06 gained 0.01 eV at +1, 0.01 eV at 0, 0.02 eV at −1, 0.00 eV at −2 and 0.01 eV at −3.", "At a charge of 0 the defect can capture an electron from the conduction-band bottom, which frees 0.43 eV. The atoms then move, by 3.1 amu^½ Å in mass-weighted distance, and give 0.18 eV to phonons. By the forces that set off that motion, the phonons' mean energy is 22 meV. Any error in HSE06's gap passes into these energies. This isn't the light of a transition within Au's own d or f shells, which wasn't calculated. This hybrid's light, as it's calculated here, wasn't checked against measurement. In r²SCAN a larger supercell with four k-points makes the relaxation energy 53% lower. With those four the defect's level is a partly filled band, which can hide a real Jahn–Teller distortion, so that cell's value may itself be too low. Neither cell's value is known to be right. This capture's own is the first cell's, so it and the distance, Huang–Rhys factor, barrier and emission that go with it can't be trusted. The zero-phonon line doesn't depend on it.", "Where Au has a partly filled d or f shell, its levels are less sure, since its starting structures and spins come from semilocal functionals, and a hybrid too can misplace such a shell.", "The level (+1/0) lies so near the valence-band top that the charge +1 may not be stable."], "on DD-RSH-CAM": ["Our DFT code then relaxed the perfect cell and five of the defect's structures in DD-RSH-CAM, on the same lattice. The perfect cell's atoms hardly moved. The valence-band top is the perfect cell's highest level, moved by DD-RSH-CAM's step from its k-point to the true top, and the gap of 0.7 eV is DD-RSH-CAM's by our DFT code. DD-RSH-CAM's share of exact exchange falls from 100% at short range to 6% at long range, which is the inverse of the crystal's electronic permittivity, and is half way between at 0.4 Å.", "At each structure's end our DFT code searched for a lower electronic state, with the net spin free. The atoms were held in that search, so it can miss a state that is lower only once they have moved. For the states that count it found none more than 0.03 eV lower.", "With r²SCAN, VASP also relaxed the states that are stable or nearly so in a larger supercell, of 128 atoms whose images lie 16.1 Å apart, and corrected them likewise. That changed their energies by +0.18 eV at +1, +0.22 eV at 0 and +0.32 eV at −1. In that cell they and the perfect crystal were last relaxed with four k-points in place of one, which by itself changed their energies by up to 0.11 eV. DD-RSH-CAM wasn't run in that cell, and its energies at those charges are given the same changes. Any other charge takes the change of the nearest one that was repeated.", "As the Fermi level rises through the gap, the defect's charge goes from +1 to 0, then −1. (+1/0) lies 0.08 eV above the valence-band top and 0.63 eV below the conduction-band bottom. (0/−1) lies 0.32 eV above the valence-band top and 0.39 eV below the conduction-band bottom.", "Counting from the valence-band top, the study from r²SCAN's energies, in HSE06's gap of 0.8 eV, has (+1/0) at 0.09 eV; (0/−1) at 0.35 eV. That puts (+1/0) 0.66 eV and (0/−1) 0.40 eV below HSE06's conduction-band bottom.", "At a charge of −1, it has 4 Ge at 2.42 to 2.46 Å, where Ge had 4 Ge at 2.46 Å. At a charge of 0, with one unpaired electron and 50% of the atoms' spin on one Au and three Ge, it has 4 Ge at 2.43 to 2.52 Å, where Ge had 4 Ge at 2.46 Å. At a charge of +1, it has 4 Ge at 2.44 to 2.57 Å, where Ge had 4 Ge at 2.46 Å.", "The defect's own relaxation in DD-RSH-CAM gained 0.01 eV at +1, 0.01 eV at 0, 0.02 eV at −1, 0.00 eV at −2 and 0.01 eV at −3.", "At a charge of 0 the defect can capture an electron from the conduction-band bottom, which frees 0.39 eV. The atoms then move, by 3.2 amu^½ Å in mass-weighted distance, and give 0.17 eV to phonons. By the forces that set off that motion, the phonons' mean energy is 22 meV. Any error in DD-RSH-CAM's gap passes into these energies. This isn't the light of a transition within Au's own d or f shells, which wasn't calculated. This hybrid's light, as it's calculated here, wasn't checked against measurement. In r²SCAN a larger supercell with four k-points makes the relaxation energy 53% lower. With those four the defect's level is a partly filled band, which can hide a real Jahn–Teller distortion, so that cell's value may itself be too low. Neither cell's value is known to be right. This capture's own is the first cell's, so it and the distance, Huang–Rhys factor, barrier and emission that go with it can't be trusted. The zero-phonon line doesn't depend on it.", "Where Au has a partly filled d or f shell, its levels are less sure, since its starting structures and spins come from semilocal functionals, and a hybrid too can misplace such a shell.", "The level (+1/0) lies so near the valence-band top that the charge +1 may not be stable."]}, "run_times": ["HSE06 single point, with a search for lower states, in our DFT code, 2 runs (54 atoms): 78 to 157 s each on 8 vCPUs (AMD EPYC).", "HSE06 relaxation, with a search for lower states, in our DFT code, 5 runs (54 atoms): 9 to 33 s each on one H200.", "HSE06 band edges of the host in our DFT code (2 atoms): 3 s on 16 vCPUs (AMD EPYC).", "HSE06 relaxation, with a search for lower states, in our DFT code (54 atoms): 16 s on one H100.", "DD-RSH-CAM single point, with a search for lower states, in our DFT code, 2 runs (54 atoms): 94 to 198 s each on 8 vCPUs (AMD EPYC).", "DD-RSH-CAM relaxation, with a search for lower states, in our DFT code, 4 runs (54 atoms): 18 to 39 s each on one H200.", "DD-RSH-CAM band edges of the host in our DFT code (2 atoms): 4 s on 16 vCPUs (AMD EPYC).", "DD-RSH-CAM relaxation, with a search for lower states, in our DFT code, 2 runs (54 atoms): 24 to 40 s each on one H100.", "HSE06 single point of a reference in our DFT code, 2 runs (1 to 2 atoms): 9 to 20 s each on 8 vCPUs (AMD EPYC).", "r²SCAN single point, with a search for lower states, in our DFT code, 4 runs (54 atoms): 39 to 99 s each on 8 vCPUs (AMD EPYC).", "r²SCAN single point of a reference in our DFT code, 2 runs (1 to 2 atoms): 3 s each on 8 vCPUs (AMD EPYC)."]}